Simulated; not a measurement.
{"formula": "MgPd6Ag5", "space_group": "Cmmm", "property": "optical response and colour of a metal", "method": {"name": "r²SCAN", "program": "dft", "known_error": "In our tests on 21 metals, its reflectance near 633 nm missed the measured one by 4 percentage points in the median, but by 19 to 28 in copper, TiN and AuAl₂, and in an earlier test by 38 in VN."}, "notes": ["The spectrum is that of independent particles, without local fields or spin–orbit coupling. The free electrons' damping isn't calculated, but taken as 0.1 eV. The transitions between bands are smeared by 0.1 eV, and their lifetimes, which would smooth peaks and dips, are left out.", "A reflectance is a flat surface's at normal incidence, and the colour is that of its mirror reflection in daylight. They and ε are means over polarisations. The film is free-standing and has that mean ε, and the sunlight is AM1.5G. The sphere is far smaller than the wavelength, and a value for a range is a mean over photon energy.", "r²SCAN puts the filled d bands of Ag too high, so any transitions from them begin too low, in a true metal by some tenths of an eV.", "The lowest plasmon is taken as the first energy at which ε₁ rises through zero with an ε₂ under 2, or under 5 if that zero is sharp."], "structure": {"cell": {"a": 4.053, "b": 12.138, "c": 7.772}, "sites": [["Mg", "2a", 0, 0, 0], ["Pd", "4l", 0, 0.5, 0.2433], ["Pd", "8n", 0, 0.1652, 0.2476], ["Ag", "2d", 0, 0, 0.5], ["Ag", "4i", 0, 0.332, 0], ["Ag", "4j", 0, 0.334, 0.5]], "relaxed_in": "r²SCAN", "starting_structure": "a calculated one from the Alexandria database"}, "values": {"unscreened_plasma_energy_of_free_electrons_eV": 6.06, "least_unscreened_plasma_energy_over_polarisations_eV": 5.74, "polarisation_of_plasmon_and_onset": "none, as they are those of the mean ε", "lowest_plasmon_eV": null, "interband_onset_eV": null, "reflectance_percent": {"450 nm": 50, "550 nm": 56, "633 nm": 57, "650 nm": 57}, "permittivity_at_633_nm": {"ε1": -5.0, "ε2": 15}, "interband_ε2": {"0.5 eV": 17, "0.75 eV": 8.3, "1 eV": 14, "1.25 eV": 15, "1.5 eV": 15, "2 eV": 15, "3 eV": 10, "5 eV": 4.6}, "plasmonic_quality_−ε1/ε2_at_633_nm": 0.33, "colour_CIELAB": {"L*": 79, "a*": 0, "b*": 5, "C*": 5}, "sunlight_absorbed_by_an_opaque_piece_percent": 35, "daylight_through_a_10_nm_film_percent": 32, "width_of_hyperbolic_range_eV": 0.0, "absorption_of_a_small_sphere_in_water_um2_per_um3": {"400 to 700 nm": 22, "700 to 1350 nm": 6.7}, "mean_interband_ε2_from_800_to_2500_nm": 13}, "ground_state": {"method": "r²SCAN", "program": "dft", "energy_above_hull_meV_per_atom": 19, "magnetic_order": "none"}, "notes_on_the_results": {"notes": ["The free electrons' plasma energy is 6.06 eV (6.2 along a, 6.2 along b and 5.7 along c). The mean ε₁ first rises through zero at 6.80 eV, but with an ε₂ of 2.4 that is too damped to count as a plasmon. With such a loss a zero counts only if its width is under a fifth of its energy, and this one's width is 5.77 eV. The mean ε has no plasmon up to 24 eV.", "Up to 8 eV, the mean ε₂ of the transitions between bands has a local peak of 15 at 1.3 eV. It is already over 1 at 0.3 eV, the lowest energy that is looked at, so no onset is given.", "At 633 nm, depending on the polarisation, it reflects 56% along a, 56% along b and 59% along c, a contrast of 2 points by the unrounded values.", "The absorption of a small sphere of it in water has no strong, clear peak between 0.5 and 5 eV, but rises to 100 μm² per μm³ by 5 eV. The sphere's plasmon needs ε₁ near −3.5 and a small ε₂.", "From 6.71 eV to 7.08 eV, ε₁ is negative for one polarisation and positive for another. But to count as hyperbolic it has to be larger in size than ε₂ in both, and no such range is 0.05 eV wide. Within that stretch it comes nearest at 6.82 eV, where ε is 0.13 + 2.4i along a, 0.04 + 2.4i along b and −0.12 + 2.4i along c."]}, "run_times": {"this_property": ["r²SCAN single point with independent-particle optics (12 atoms, 324 k-points, 198 bands, k·p interpolation between the k-points): 6.3 min on 4 vCPUs (Intel Xeon)."]}}